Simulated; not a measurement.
{"material": "amorphous ZrO₂", "defect": "V in place of Zr", "method": "These results are calculated by density functional theory, in the hybrid HSE06 unless a key names another functional. The film is modelled by 6 periodic cells, with no surface, which were chosen from 12 for a low energy and a wide gap. First the learned potential PET-MAD-S 1.6 quenched them from the melt at about 70 K/ps, with springs to keep hot anions from pairing. r²SCAN then aged each by keeping whichever of over 100 local disturbances lowered it, and r²SCAN+rVV10 relaxed it to zero stress. Plain r²SCAN then relaxed its atoms once more. Each site is a random Zr atom of a cell. The film only relaxes about the defect, and isn't melted or annealed with it, so an impurity that was there during growth may be bonded otherwise. Our plane-wave PAW DFT code relaxed each charge at fixed volume and spin, first in r²SCAN (500 eV) from distorted starts and from the neighbouring charges' structures, and then in HSE06 (450 eV) from the best of those, at Γ. Spin–orbit coupling and zero-point motion are left out. Charged cells have Kumagai and Oba's correction, and vertical levels that of Gake et al., both in our own code, with the film's dielectric constants from perturbation theory in r²SCAN, at Γ in one to three of its cells.", "known_error": "In our tests, mostly on vacancies, H and main-group guests in oxides and nitrides, a site's thermodynamic level in HSE06 moved by 0.05 eV in VASP at the same structures (root mean square), by 0.2 in a cell four times as large, and by 0.2 with 60% more starts, which moved a mean of six sites by 0.1. Most hardly moved, and a few by 1 eV or more. Those starts moved HSE06's vertical levels by 0.4 eV, and formation energies in both HSE06 and r²SCAN by 0.2, apart from two sites in Si₃N₄. Where we compared them, HSE06's gaps of such cells lay from about 1.5 eV under measured ones (SiO₂ and AlN) to about 1 over (Nb₂O₅), so whether a level near an edge is in a real film's gap isn't settled.", "check_against_measurements": "In HSE06, eleven vertical levels in amorphous oxides were 0.9 eV from measured absorption, photoemission and detrapping energies (root mean square), which misses our bar of 0.6, though an absorption also has the attraction that these leave out. The error in a change was 1.2 eV, against 2.1 for predicting none. HSE06's thermodynamic levels in two silicate glasses failed against redox potentials in melts: under 80% of pairs were in order, and changes were worse than predicting none. A melt compensates each charge and these cells don't, and the errors follow the defect's charge, by about 1 eV for each unit.", "definitions": "A level is the Fermi level at which two relaxed charges are equal in energy, whatever barrier lies between them. A vertical level keeps the atoms of its first charge, and has no attraction between electron and hole. Each method's edges are its own highest filled and lowest empty levels of the same cell with nothing added. They can be tail states, and they and the film's own traps can lie on the miscoordinated atoms that a fast quench leaves. U is the level at which a charge gains an electron less that at which it loses one. It is given only at sites where every carrier is on or beside the defect, and the spin on the V changes in both steps with no bond between anions made or broken, so its mean needn't be the difference of the mean levels. A carrier counts as spread if under about half of it lies in a sphere of 15 atoms' volume. So small a cell can't hold a shallow, hydrogen-like state. A state with no unpaired electron is spin-restricted. Each method has its own state of each charge, which is the lowest that it found, except that one with a spread carrier has to be 0.7 eV lower to count, and one with a carrier trapped elsewhere 0.5 eV. Charges that weren't tried can be lower, as the film itself can trap further carriers. A bond is any contact within 0.45 Å of the covalent radii's sum that no third atom bridges at over 80°. Formation energies have the Fermi level at the method's own valence edge, and exchange atoms with bcc V and ω-Zr. They leave out what the glass itself gained, where undoing the defect shows a gain. If the V held all the change, its formal valence would be the charge plus 4.", "charges_tried": ["+1", "0", "−1", "−2"], "sites": 6, "levels": [{"charges": "+1/0", "above_valence_edge_in_hse06_ev": {"mean": 1.82, "standard_deviation": 0.48, "sites": 6}, "below_conduction_edge_in_hse06_ev": {"mean": 3.39, "standard_deviation": 0.39, "sites": 6}, "above_valence_edge_by_site_in_hse06_ev": [1.86, 2.72, 1.57, 1.3, 1.79, 1.66], "above_valence_edge_in_r2scan_ev": {"mean": 1.55, "standard_deviation": 0.43, "sites": 6}}, {"charges": "0/−1", "above_valence_edge_in_hse06_ev": {"mean": 2.72, "standard_deviation": 0.27, "sites": 6}, "below_conduction_edge_in_hse06_ev": {"mean": 2.49, "standard_deviation": 0.18, "sites": 6}, "above_valence_edge_by_site_in_hse06_ev": [2.84, 3.1, 2.52, 2.44, 2.94, 2.51], "above_valence_edge_in_r2scan_ev": {"mean": 2.27, "standard_deviation": 0.25, "sites": 6}}, {"charges": "−1/−2", "above_valence_edge_in_hse06_ev": {"mean": 4.28, "standard_deviation": 0.32, "sites": 6}, "below_conduction_edge_in_hse06_ev": {"mean": 0.93, "standard_deviation": 0.26, "sites": 6}, "above_valence_edge_by_site_in_hse06_ev": [4.19, 4.55, 4.04, 3.99, 4.79, 4.11], "above_valence_edge_in_r2scan_ev": {"mean": 3.53, "standard_deviation": 0.34, "sites": 6}}], "vertical_levels": [{"from_charge": "+1", "to_charge": "0", "above_valence_edge_in_hse06_ev": {"mean": 2.96, "standard_deviation": 0.58, "sites": 6}, "below_conduction_edge_in_hse06_ev": {"mean": 2.25, "standard_deviation": 0.5, "sites": 6}, "above_valence_edge_by_site_in_hse06_ev": [3.05, 4.08, 2.76, 2.43, 2.77, 2.68]}, {"from_charge": "0", "to_charge": "+1", "above_valence_edge_in_hse06_ev": {"mean": 0.68, "standard_deviation": 0.31, "sites": 6}, "below_conduction_edge_in_hse06_ev": {"mean": 4.53, "standard_deviation": 0.19, "sites": 6}, "above_valence_edge_by_site_in_hse06_ev": [0.72, 1.12, 0.52, 0.2, 0.85, 0.66]}, {"from_charge": "0", "to_charge": "−1", "above_valence_edge_in_hse06_ev": {"mean": 4.02, "standard_deviation": 0.33, "sites": 6}, "below_conduction_edge_in_hse06_ev": {"mean": 1.19, "standard_deviation": 0.22, "sites": 6}, "above_valence_edge_by_site_in_hse06_ev": [4.28, 4.45, 3.81, 3.56, 4.17, 3.85]}, {"from_charge": "−1", "to_charge": "0", "above_valence_edge_in_hse06_ev": {"mean": 1.52, "standard_deviation": 0.2, "sites": 6}, "below_conduction_edge_in_hse06_ev": {"mean": 3.69, "standard_deviation": 0.15, "sites": 6}, "above_valence_edge_by_site_in_hse06_ev": [1.47, 1.77, 1.39, 1.36, 1.77, 1.37]}, {"from_charge": "−1", "to_charge": "−2", "above_valence_edge_in_hse06_ev": {"mean": 5.1, "standard_deviation": 0.11, "sites": 4}, "below_conduction_edge_in_hse06_ev": {"mean": 0.06, "standard_deviation": 0.12, "sites": 4}, "above_valence_edge_by_site_in_hse06_ev": [5.26, null, 5.03, 5.06, null, 5.05], "notes_on_hse06": ["At 2 of the 6 sites there is no value, as a carrier lay away from the defect, the orbital nearest the gap wasn't the defect's, the changed state wasn't found on it, or a calculation failed. The mean leaves such sites out.", "At 1 of the 6 sites it lies within the conduction band."]}, {"from_charge": "−2", "to_charge": "−1", "above_valence_edge_in_hse06_ev": {"mean": 3.14, "standard_deviation": 0.2, "sites": 6}, "below_conduction_edge_in_hse06_ev": {"mean": 2.07, "standard_deviation": 0.15, "sites": 6}, "above_valence_edge_by_site_in_hse06_ev": [3.09, 3.22, 2.99, 2.93, 3.48, 3.12]}], "u_by_charge_in_hse06_ev": {"0": {"mean": 0.9, "standard_deviation": 0.29, "sites": 6}, "−1": {"mean": 1.56, "standard_deviation": 0.17, "sites": 6}}, "states_in_hse06": [{"charge": "+1", "sites_where_it_is_the_lowest_of_the_charges_tried_somewhere_in_the_gap": 6, "sites_by_unpaired_electrons": {"0": 6}, "bonds_of_the_added_V": {"O": {"mean_number": 6.0, "mean_length_angstrom": 1.93}}, "formation_energy_in_r2scan_ev": {"mean": 2.11, "standard_deviation": 0.68, "sites": 6}}, {"charge": "0", "sites_by_where_its_carriers_lie": {"on or beside the defect": 6}, "sites_where_it_is_the_lowest_of_the_charges_tried_somewhere_in_the_gap": 6, "sites_by_unpaired_electrons": {"1": 6}, "sites_by_element_with_most_spin": {"V": 6}, "spin_on_the_added_V_where_the_state_has_unpaired_electrons": {"mean": 0.98, "standard_deviation": 0.02, "sites": 6}, "bonds_of_the_added_V": {"O": {"mean_number": 5.8, "mean_length_angstrom": 1.98}}, "formation_energy_in_r2scan_ev": {"mean": 3.66, "standard_deviation": 0.26, "sites": 6}}, {"charge": "−1", "sites_by_where_its_carriers_lie": {"on or beside the defect": 6}, "sites_where_it_is_the_lowest_of_the_charges_tried_somewhere_in_the_gap": 6, "sites_by_unpaired_electrons": {"2": 6}, "sites_by_element_with_most_spin": {"V": 6}, "spin_on_the_added_V_where_the_state_has_unpaired_electrons": {"mean": 1.84, "standard_deviation": 0.02, "sites": 6}, "bonds_of_the_added_V": {"O": {"mean_number": 6.0, "mean_length_angstrom": 2.07}}, "formation_energy_in_r2scan_ev": {"mean": 5.93, "standard_deviation": 0.18, "sites": 6}}, {"charge": "−2", "sites_by_where_its_carriers_lie": {"on or beside the defect": 6}, "sites_where_it_is_the_lowest_of_the_charges_tried_somewhere_in_the_gap": 6, "sites_by_unpaired_electrons": {"3": 6}, "sites_by_element_with_most_spin": {"V": 6}, "spin_on_the_added_V_where_the_state_has_unpaired_electrons": {"mean": 2.6, "standard_deviation": 0.05, "sites": 6}, "bonds_of_the_added_V": {"O": {"mean_number": 5.8, "mean_length_angstrom": 2.16}}, "formation_energy_in_r2scan_ev": {"mean": 9.46, "standard_deviation": 0.47, "sites": 6}}], "film": {"cells": 6, "atoms_in_a_cell": {"O": 72, "Zr": 36}, "atoms_of_all_its_cells_by_number_of_bonds_in_r2scan": {"O": {"2": 12, "3": 262, "4": 156, "5": 2}, "Zr": {"5": 6, "6": 79, "7": 109, "8": 21, "9": 1}}, "density_in_r2scan_rvv10_g_per_cm3": 5.51, "static_dielectric_constant_in_r2scan": 21.55, "electronic_dielectric_constant_in_r2scan": 4.72, "gap_in_hse06_ev": 5.21, "gap_in_r2scan_ev": 4.05, "cells_found_to_trap_one_hole_stably_with_nothing_added_in_hse06": "6 of 6", "level_of_that_hole_above_valence_edge_in_hse06_ev": {"mean": 0.97, "standard_deviation": 0.06, "sites": 6}, "cells_found_to_trap_one_electron_stably_with_nothing_added_in_hse06": "6 of 6", "level_of_that_electron_above_valence_edge_in_hse06_ev": {"mean": 4.61, "standard_deviation": 0.12, "sites": 6}}, "run_times": ["a batch of r²SCAN relaxations in our DFT code, 93 runs (108 atoms): 10 to 551 s each on 16 vCPUs (AMD EPYC).", "a batch of HSE06 relaxations in our DFT code, 41 runs (108 atoms): 42 to 780 s each on 16 vCPUs (AMD EPYC).", "a batch of HSE06 single points in our DFT code, 6 runs (108 atoms): 506 to 707 s each on 16 vCPUs (AMD EPYC)."]}